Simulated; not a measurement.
{"formula": "LuRh3", "space_group": "Pm-3m", "property": "relaxed structure and formation energy", "method": {"name": "r²SCAN", "program": "dft", "known_error": "On alloys and other crystals with few anions or none in our tests, it missed measured formation enthalpies by 0.05 eV per atom and volumes by 1.5% on average. Its competing phases and elements may have used any of our builds. Put on one zero, their energies agreed within 0.13 meV per atom in nine of ten, but about one magnetic run in fifty ended in another state."}, "notes": ["A learned potential took the relaxation's first steps, and DFT finished it. No distortion of lower symmetry was looked for, except any that an order of spins or orbitals brings, so the crystal may be unstable against one.", "The hull is built from a list of measured and predicted phases of these elements, in the same method. Most of those were relaxed by a learned potential and then loosely by DFT, which in a few left the potential's cell as it was.", "In our tests the cohesive energies of 22 transition metals missed by 0.4 eV per atom on average, and a compound carries its elements' errors in proportion.", "The states at the Fermi level are averaged over about 0.1 eV.", "The formation energy is relative to hcp Lu (ferromagnetic in r²SCAN, unlike the real metal; the moments lower that metal by about 25 meV per Lu atom) and fcc Rh.", "The relaxed crystal is itself among the listed phases, one from the Materials Project."], "structure": {"cell": {"a": 3.973}, "sites": [["Lu", "1a", 0, 0, 0], ["Rh", "3c", 0, 0.5, 0.5]], "relaxed_in": "r²SCAN", "before_relaxation": {"source": "a calculated one from the Materials Project", "space_group": "Pm-3m", "cell": {"a": 3.966}, "sites": [["Lu", "1a", 0, 0, 0], ["Rh", "3c", 0, 0.5, 0.5]]}}, "values": {"formation_energy_eV_per_atom": -0.58, "energy_above_hull_meV_per_atom": 14, "cohesive_energy_eV_per_atom": 5.74, "band_gap_eV": 0.0, "states_at_fermi_level_per_eV_per_atom": 0.91, "unenhanced_sommerfeld_coefficient_mJ_per_K2_per_mol_of_atoms": 2.13, "density_g_per_cm3": 12.81, "volume_Å3_per_atom": 15.68, "magnetic_order": "none", "dimensions_of_bonding": 3, "is_polar": false, "nearest_neighbours_Å": {"Lu–Rh": 2.81}, "neighbours": {"Lu": "12 Rh at 2.81 Å [cuboctahedron]", "Rh": "4 Lu at 2.81 Å and 8 Rh at 2.81 Å [cuboctahedron]"}, "shortest_distances_of_other_pairs_Å": {"Lu–Lu": 3.97}, "lowest_mixture_of_other_formulas": [{"formula": "LuRh2", "space_group": "Fd-3m", "share_of_atoms": 0.6, "formation_energy_eV_per_atom": -0.79, "structure_is_from": "the Materials Project"}, {"formula": "LuRh7", "space_group": "Fm-3m", "share_of_atoms": 0.4, "formation_energy_eV_per_atom": -0.301, "structure_is_from": "Alexandria"}], "energy_above_that_mixture_meV_per_atom": 14}, "notes_on_the_results": {"notes": ["Another structure of this formula, one built by analogy with a form of YRh₃, in space group P6_3/mmc, lies 13 meV per atom below the crystal. That structure has a formation energy of −0.593 eV per atom and 16.7 Å³ per atom, and is listed with 24 atoms in its primitive cell. On its own mesh of k-points, that structure's gap is zero in r²SCAN.", "No lower state came from starting with parallel or opposed spins."]}, "run_times": {"relaxation_and_ground_state": ["The learned potential PET-MAD, first guess at the structure, which DFT may not use (4 atoms): 11 s on 4 vCPUs (Intel Xeon).", "r²SCAN single point, 16 runs: from 5 s (4 atoms, 686 k-points, light settings) to 33 s (8 atoms, 432 k-points, spin-polarised, light settings) on 4 vCPUs (Intel Xeon), summing to 3.2 min.", "r²SCAN relaxation, 2 runs (4 atoms): 8 s (686 k-points, 4 steps) and 20 s (3,456 k-points, 2 steps) on 4 vCPUs (Intel Xeon).", "r²SCAN single point with band energies (4 atoms, 686 k-points, bands at 140 k-points): 11 s on 4 vCPUs (Intel Xeon).", "Together these used 16 vCPU-minutes."]}}